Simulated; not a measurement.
{"material": "In₀.₄₃₇₅Ga₀.₅₆₂₅As₀.₃₁₂₅Sb₀.₆₈₇₅/Hg₀.₂₅Zn₀.₇₅Te on GaSb(110)", "family": "junctions between semiconductors of different families", "design": {"substrate": "GaSb", "face": "110", "first": "In0.4375Ga0.5625As0.3125Sb0.6875", "second": "Hg0.25Zn0.75Te"}, "junction": "In₀.₄₃₇₅Ga₀.₅₆₂₅As₀.₃₁₂₅Sb₀.₆₈₇₅/Hg₀.₂₅Zn₀.₇₅Te on GaSb(110)", "substrate": "GaSb", "face": "110", "method": "VASP. Each layer is strained to the substrate's lattice and relaxed in r²SCAN+rVV10. Its band edges are HSE06's, plus the shift that spin–orbit coupling gives the valence edge in r²SCAN. A superlattice of the two, relaxed in r²SCAN, lines them up. An alloy's conduction edge is the centre of its lowest unfolded valley. Its valence edge comes from the centre of its cell's three top levels, split again by the standard three-band formula, with its parents' calculated splitting under this strain and the cell's own strength of spin–orbit coupling.", "check_against_measurements": {"summary": "Against 14 measured junctions between families, the barrier for holes missed by 0.38 eV on average and by up to 0.75. Ten have germanium or its tin alloy as one side, six of them from one laboratory, and all ten steps came out too large in size. Only two join a III–V to a II–VI, and both came out about 0.2 eV too small. The other two, with silicon and copper chloride, came out 0.6 eV too small, and silicon-rich layers were left out of these rules after that was seen. Ten were measured on (001), where the offset depends on the interface's make-up, and all were calculated on (110). Barriers for electrons missed by 0.34 on average, their changes were no better than predicting none, and the gaps weren't scored.", "properties": {"barrier for holes": {"bar": "missed, with values 0.38 eV off on average against a bar of 0.34, though its error in a change is 0.17 where predicting no change has 0.49", "least_change_taken_as_resolved": "0.65 eV"}}, "failed": {"barrier for electrons": "an error in a change of 0.34 eV, against a bar of 0.17 and 0.33 for predicting no change"}}, "limits": "The atoms are at rest and the interfaces abrupt. Each layer is taken as coherent and uniform, whether or not it could be grown so. This method's gaps are mostly too small, by up to about 0.3 eV in cubic III–V compounds, 0.5 in cubic II–VI ones and 0.9 in ZnO, so it can close a narrow gap that is really open. Real interfaces between families mix and dope each other, which is left out. Against the centre of the top levels in cells of 256 atoms, in r²SCAN without spin–orbit coupling, an alloy's valence edge was mostly within 0.04 eV, but up to 0.12 too low in alloys of very unlike anions, whose highest, partly localised level lay up to 0.18 above it. The small cell also mixes the valleys, so the conduction edge can lie 0.3 eV above the cell's lowest level, and is then uncertain by about 0.1.", "definition": "A barrier is the step in energy that a carrier meets in passing from the first layer into the second, as the mean of the superlattice's two interfaces. For electrons it is the second layer's conduction edge less the first's, and for holes the first layer's valence edge less the second's.", "barriers_eV": {"HSE06": {"electrons": 0.59, "holes": 0.483}, "HSE06 with spin–orbit coupling": {"electrons": 0.59, "holes": 0.425}}, "alignment_as_calculated": "of type I, with both carriers in the first layer, though its smaller barrier is near enough to zero for the method's error to change the type", "first_layer": {"material": "In0.4375Ga0.5625As0.3125Sb0.6875", "cell": "one special quasirandom structure of 32 atoms", "unstrained_a_by_Vegards_law_A": 6.151, "mean_strain_in_plane_percent": -0.68, "strain_along_growth_axis_percent": 0.42, "mean_tensile_stress_in_plane_GPa": -0.8, "mean_bond_lengths_A": {"Ga–As": 2.494, "Ga–Sb": 2.643, "In–As": 2.656, "In–Sb": 2.779}, "band_gap_eV": {"HSE06": 0.459, "HSE06 with spin–orbit coupling": 0.273}, "HSE06_valleys_above_conduction_edge_eV": {"Γ": [0.0], "L": [0.62, 0.6, 0.55, 0.54], "Δ": [1.14, 1.15, 0.96], "X": [1.24, 1.24, 1.0]}, "splitting_of_top_two_valence_bands_from_its_parents_under_this_strain_eV": 0.053, "small_cells_own_highest_level_above_the_valence_edge_eV": 0.024, "structure_before_relaxing": {"cell_A": [[8.639, 0.0, 0.0], [0.0, 12.218, 0.0], [0.0, 0.0, 8.735]], "symbols": ["In", "Sb", "Ga", "Sb", "Ga", "Sb", "In", "Sb", "In", "Sb", "In", "As", "In", "Sb", "In", "As", "Ga", "Sb", "Ga", "Sb", "Ga", "As", "Ga", "Sb", "Ga", "As", "Ga", "As", "Ga", "Sb", "In", "Sb"], "positions_A": [[0.0, 0.0, 1.092], [0.0, 1.527, 3.276], [2.16, 3.054, 3.276], [2.16, 4.582, 1.092], [0.0, 0.0, 5.459], [0.0, 1.527, 7.643], [2.16, 3.054, 7.643], [2.16, 4.582, 5.459], [0.0, 6.109, 1.092], [0.0, 7.636, 3.276], [2.16, 9.164, 3.276], [2.16, 10.691, 1.092], [0.0, 6.109, 5.459], [0.0, 7.636, 7.643], [2.16, 9.164, 7.643], [2.16, 10.691, 5.459], [4.32, 0.0, 1.092], [4.32, 1.527, 3.276], [6.48, 3.054, 3.276], [6.48, 4.582, 1.092], [4.32, 0.0, 5.459], [4.32, 1.527, 7.643], [6.48, 3.054, 7.643], [6.48, 4.582, 5.459], [4.32, 6.109, 1.092], [4.32, 7.636, 3.276], [6.48, 9.164, 3.276], [6.48, 10.691, 1.092], [4.32, 6.109, 5.459], [4.32, 7.636, 7.643], [6.48, 9.164, 7.643], [6.48, 10.691, 5.459]]}, "structure_after_relaxing": {"cell_A": [[8.639, 0.0, 0.0], [0.0, 12.218, 0.0], [0.0, 0.0, 8.736]], "symbols": ["In", "Sb", "Ga", "Sb", "Ga", "Sb", "In", "Sb", "In", "Sb", "In", "As", "In", "Sb", "In", "As", "Ga", "Sb", "Ga", "Sb", "Ga", "As", "Ga", "Sb", "Ga", "As", "Ga", "As", "Ga", "Sb", "In", "Sb"], "positions_A": [[-0.03, -0.133, 1.136], [0.023, 1.567, 3.343], [2.214, 3.017, 3.279], [2.277, 4.561, 1.193], [0.07, -0.042, 5.416], [-0.085, 1.467, 7.574], [2.306, 2.961, 7.642], [2.282, 4.592, 5.358], [-0.028, 6.068, 1.114], [-0.092, 7.835, 3.249], [2.317, 9.298, 3.286], [2.303, 10.794, 1.091], [-0.046, 6.107, 5.429], [0.029, 7.726, 7.659], [2.248, 9.359, 7.623], [2.21, 10.874, 5.454], [4.342, -0.029, 1.046], [4.304, 1.446, 3.273], [6.433, 2.977, 3.292], [6.362, 4.436, 1.09], [4.265, 0.047, 5.531], [4.393, 1.339, 7.667], [6.313, 2.902, 7.629], [6.35, 4.464, 5.462], [4.352, 6.155, 1.218], [4.408, 7.629, 3.261], [6.31, 9.22, 3.202], [6.324, 10.698, 1.206], [4.367, 6.184, 5.315], [4.308, 7.495, 7.638], [6.408, 9.277, 7.731], [6.437, 10.76, 5.363]]}}, "second_layer": {"material": "Hg0.25Zn0.75Te", "cell": "one special quasirandom structure of 32 atoms", "unstrained_a_by_Vegards_law_A": 6.2, "mean_strain_in_plane_percent": -1.47, "strain_along_growth_axis_percent": 1.07, "mean_tensile_stress_in_plane_GPa": -1.3, "mean_bond_lengths_A": {"Hg–Te": 2.79, "Zn–Te": 2.631}, "band_gap_eV": {"HSE06": 1.532, "HSE06 with spin–orbit coupling": 1.288}, "HSE06_valleys_above_conduction_edge_eV": {"Γ": [0.0], "L": [0.73, 0.74, 0.49, 0.51], "X": [1.18, 1.16, 0.97], "Δ": [1.18, 1.16, 1.0]}, "splitting_of_top_two_valence_bands_from_its_parents_under_this_strain_eV": 0.099, "small_cells_own_highest_level_above_the_valence_edge_eV": 0.01, "structure_before_relaxing": {"cell_A": [[8.639, 0.0, 0.0], [0.0, 12.218, 0.0], [0.0, 0.0, 8.846]], "symbols": ["Hg", "Te", "Hg", "Te", "Zn", "Te", "Zn", "Te", "Zn", "Te", "Hg", "Te", "Zn", "Te", "Zn", "Te", "Zn", "Te", "Hg", "Te", "Zn", "Te", "Zn", "Te", "Zn", "Te", "Zn", "Te", "Zn", "Te", "Zn", "Te"], "positions_A": [[0.0, 0.0, 1.106], [0.0, 1.527, 3.317], [2.16, 3.054, 3.317], [2.16, 4.582, 1.106], [0.0, 0.0, 5.529], [0.0, 1.527, 7.74], [2.16, 3.054, 7.74], [2.16, 4.582, 5.529], [0.0, 6.109, 1.106], [0.0, 7.636, 3.317], [2.16, 9.164, 3.317], [2.16, 10.691, 1.106], [0.0, 6.109, 5.529], [0.0, 7.636, 7.74], [2.16, 9.164, 7.74], [2.16, 10.691, 5.529], [4.32, 0.0, 1.106], [4.32, 1.527, 3.317], [6.48, 3.054, 3.317], [6.48, 4.582, 1.106], [4.32, 0.0, 5.529], [4.32, 1.527, 7.74], [6.48, 3.054, 7.74], [6.48, 4.582, 5.529], [4.32, 6.109, 1.106], [4.32, 7.636, 3.317], [6.48, 9.164, 3.317], [6.48, 10.691, 1.106], [4.32, 6.109, 5.529], [4.32, 7.636, 7.74], [6.48, 9.164, 7.74], [6.48, 10.691, 5.529]]}, "structure_after_relaxing": {"cell_A": [[8.639, 0.0, 0.0], [0.0, 12.218, 0.0], [0.0, 0.0, 8.862]], "symbols": ["Hg", "Te", "Hg", "Te", "Zn", "Te", "Zn", "Te", "Zn", "Te", "Hg", "Te", "Zn", "Te", "Zn", "Te", "Zn", "Te", "Hg", "Te", "Zn", "Te", "Zn", "Te", "Zn", "Te", "Zn", "Te", "Zn", "Te", "Zn", "Te"], "positions_A": [[-0.034, 0.004, 1.032], [0.001, 1.416, 3.43], [2.193, 3.13, 3.334], [2.161, 4.665, 0.999], [-0.029, -0.032, 5.596], [-0.003, 1.634, 7.634], [2.19, 3.092, 7.739], [2.17, 4.694, 5.647], [-0.016, 6.15, 1.056], [-0.096, 7.524, 3.323], [2.171, 9.159, 3.358], [2.257, 10.65, 0.995], [-0.018, 6.156, 5.589], [-0.003, 7.672, 7.755], [2.168, 9.143, 7.738], [2.159, 10.739, 5.666], [4.348, -0.012, 1.046], [4.315, 1.313, 3.317], [6.443, 3.12, 3.336], [6.479, 4.633, 0.99], [4.346, -0.02, 5.592], [4.335, 1.533, 7.751], [6.459, 3.079, 7.742], [6.467, 4.662, 5.66], [4.336, 6.148, 1.052], [4.42, 7.501, 3.327], [6.471, 9.139, 3.35], [6.379, 10.552, 1.109], [4.334, 6.159, 5.586], [4.321, 7.652, 7.742], [6.471, 9.158, 7.743], [6.478, 10.639, 5.555]]}}, "superlattice_before_relaxing": {"cell_A": [[8.639, 0.0, 0.0], [0.0, 12.218, 0.0], [0.0, 0.0, 35.195]], "symbols": ["In", "Sb", "Ga", "Sb", "Ga", "Sb", "In", "Sb", "In", "Sb", "In", "As", "In", "Sb", "In", "As", "Ga", "Sb", "Ga", "Sb", "Ga", "As", "Ga", "Sb", "Ga", "As", "Ga", "As", "Ga", "Sb", "In", "Sb", "In", "Sb", "Ga", "Sb", "Ga", "Sb", "In", "Sb", "In", "Sb", "In", "As", "In", "Sb", "In", "As", "Ga", "Sb", "Ga", "Sb", "Ga", "As", "Ga", "Sb", "Ga", "As", "Ga", "As", "Ga", "Sb", "In", "Sb", "Hg", "Te", "Hg", "Te", "Zn", "Te", "Zn", "Te", "Zn", "Te", "Hg", "Te", "Zn", "Te", "Zn", "Te", "Zn", "Te", "Hg", "Te", "Zn", "Te", "Zn", "Te", "Zn", "Te", "Zn", "Te", "Zn", "Te", "Zn", "Te", "Hg", "Te", "Hg", "Te", "Zn", "Te", "Zn", "Te", "Zn", "Te", "Hg", "Te", "Zn", "Te", "Zn", "Te", "Zn", "Te", "Hg", "Te", "Zn", "Te", "Zn", "Te", "Zn", "Te", "Zn", "Te", "Zn", "Te", "Zn", "Te"], "positions_A": [[8.609, 12.085, 1.136], [0.023, 1.567, 3.343], [2.214, 3.017, 3.279], [2.277, 4.561, 1.193], [0.07, 12.176, 5.416], [8.555, 1.467, 7.574], [2.306, 2.961, 7.642], [2.282, 4.592, 5.358], [8.612, 6.068, 1.114], [8.547, 7.835, 3.249], [2.317, 9.298, 3.286], [2.303, 10.794, 1.091], [8.594, 6.107, 5.429], [0.029, 7.726, 7.659], [2.248, 9.359, 7.623], [2.21, 10.874, 5.454], [4.342, 12.189, 1.046], [4.304, 1.446, 3.273], [6.433, 2.977, 3.292], [6.362, 4.436, 1.09], [4.265, 0.047, 5.531], [4.393, 1.339, 7.667], [6.313, 2.902, 7.629], [6.35, 4.464, 5.462], [4.352, 6.155, 1.218], [4.408, 7.629, 3.261], [6.31, 9.22, 3.202], [6.324, 10.698, 1.206], [4.367, 6.184, 5.315], [4.308, 7.495, 7.638], [6.408, 9.277, 7.731], [6.437, 10.76, 5.363], [8.609, 12.085, 9.871], [0.023, 1.567, 12.079], [2.214, 3.017, 12.015], [2.277, 4.561, 9.928], [0.07, 12.176, 14.152], [8.555, 1.467, 16.309], [2.306, 2.961, 16.378], [2.282, 4.592, 14.094], [8.612, 6.068, 9.849], [8.547, 7.835, 11.985], [2.317, 9.298, 12.021], [2.303, 10.794, 9.827], [8.594, 6.107, 14.165], [0.029, 7.726, 16.394], [2.248, 9.359, 16.358], [2.21, 10.874, 14.189], [4.342, 12.189, 9.782], [4.304, 1.446, 12.008], [6.433, 2.977, 12.028], [6.362, 4.436, 9.826], [4.265, 0.047, 14.267], [4.393, 1.339, 16.402], [6.313, 2.902, 16.365], [6.35, 4.464, 14.197], [4.352, 6.155, 9.954], [4.408, 7.629, 11.997], [6.31, 9.22, 11.938], [6.324, 10.698, 9.942], [4.367, 6.184, 14.051], [4.308, 7.495, 16.374], [6.408, 9.277, 16.466], [6.437, 10.76, 14.099], [8.605, 0.004, 18.503], [0.001, 1.416, 20.902], [2.193, 3.13, 20.805], [2.161, 4.665, 18.47], [8.611, 12.186, 23.067], [8.636, 1.634, 25.105], [2.19, 3.092, 25.211], [2.17, 4.694, 23.118], [8.623, 6.15, 18.527], [8.544, 7.524, 20.794], [2.171, 9.159, 20.829], [2.257, 10.65, 18.467], [8.622, 6.156, 23.06], [8.636, 7.672, 25.226], [2.168, 9.143, 25.209], [2.159, 10.739, 23.137], [4.348, 12.206, 18.518], [4.315, 1.313, 20.788], [6.443, 3.12, 20.808], [6.479, 4.633, 18.461], [4.346, 12.198, 23.063], [4.335, 1.533, 25.222], [6.459, 3.079, 25.214], [6.467, 4.662, 23.131], [4.336, 6.148, 18.523], [4.42, 7.501, 20.798], [6.471, 9.139, 20.821], [6.379, 10.552, 18.58], [4.334, 6.159, 23.057], [4.321, 7.652, 25.213], [6.471, 9.158, 25.214], [6.478, 10.639, 23.026], [8.605, 0.004, 27.365], [0.001, 1.416, 29.763], [2.193, 3.13, 29.667], [2.161, 4.665, 27.332], [8.611, 12.186, 31.929], [8.636, 1.634, 33.966], [2.19, 3.092, 34.072], [2.17, 4.694, 31.98], [8.623, 6.15, 27.389], [8.544, 7.524, 29.656], [2.171, 9.159, 29.69], [2.257, 10.65, 27.328], [8.622, 6.156, 31.922], [8.636, 7.672, 34.088], [2.168, 9.143, 34.071], [2.159, 10.739, 31.999], [4.348, 12.206, 27.379], [4.315, 1.313, 29.65], [6.443, 3.12, 29.669], [6.479, 4.633, 27.323], [4.346, 12.198, 31.925], [4.335, 1.533, 34.084], [6.459, 3.079, 34.075], [6.467, 4.662, 31.993], [4.336, 6.148, 27.385], [4.42, 7.501, 29.66], [6.471, 9.139, 29.683], [6.379, 10.552, 27.442], [4.334, 6.159, 31.919], [4.321, 7.652, 34.075], [6.471, 9.158, 34.076], [6.478, 10.639, 31.888]]}, "superlattice_after_relaxing": {"cell_A": [[8.639, 0.0, 0.0], [0.0, 12.218, 0.0], [0.0, 0.0, 35.195]], "symbols": ["In", "Sb", "Ga", "Sb", "Ga", "Sb", "In", "Sb", "In", "Sb", "In", "As", "In", "Sb", "In", "As", "Ga", "Sb", "Ga", "Sb", "Ga", "As", "Ga", "Sb", "Ga", "As", "Ga", "As", "Ga", "Sb", "In", "Sb", "In", "Sb", "Ga", "Sb", "Ga", "Sb", "In", "Sb", "In", "Sb", "In", "As", "In", "Sb", "In", "As", "Ga", "Sb", "Ga", "Sb", "Ga", "As", "Ga", "Sb", "Ga", "As", "Ga", "As", "Ga", "Sb", "In", "Sb", "Hg", "Te", "Hg", "Te", "Zn", "Te", "Zn", "Te", "Zn", "Te", "Hg", "Te", "Zn", "Te", "Zn", "Te", "Zn", "Te", "Hg", "Te", "Zn", "Te", "Zn", "Te", "Zn", "Te", "Zn", "Te", "Zn", "Te", "Zn", "Te", "Hg", "Te", "Hg", "Te", "Zn", "Te", "Zn", "Te", "Zn", "Te", "Hg", "Te", "Zn", "Te", "Zn", "Te", "Zn", "Te", "Hg", "Te", "Zn", "Te", "Zn", "Te", "Zn", "Te", "Zn", "Te", "Zn", "Te", "Zn", "Te"], "positions_A": [[8.621, 12.044, 1.138], [0.024, 1.619, 3.274], [2.21, 3.088, 3.157], [2.278, 4.571, 1.018], [0.064, 12.242, 5.363], [8.548, 1.533, 7.516], [2.301, 3.024, 7.582], [2.286, 4.624, 5.276], [8.641, 6.127, 1.094], [8.557, 7.889, 3.225], [2.307, 9.36, 3.289], [2.273, 10.7, 1.017], [8.591, 6.13, 5.388], [0.026, 7.758, 7.624], [2.24, 9.402, 7.572], [2.207, 10.946, 5.431], [4.318, 12.072, 1.108], [4.296, 1.487, 3.224], [6.431, 3.033, 3.253], [6.379, 4.538, 1.105], [4.265, 0.116, 5.5], [4.389, 1.403, 7.637], [6.307, 2.962, 7.604], [6.341, 4.495, 5.434], [4.336, 6.178, 1.282], [4.399, 7.699, 3.259], [6.323, 9.274, 3.12], [6.347, 10.639, 1.048], [4.367, 6.222, 5.279], [4.304, 7.546, 7.585], [6.41, 9.322, 7.655], [6.433, 10.819, 5.291], [8.609, 12.143, 9.8], [0.02, 1.614, 12.012], [2.211, 3.062, 11.964], [2.276, 4.617, 9.879], [0.067, 12.239, 14.097], [8.557, 1.591, 16.201], [2.311, 3.039, 16.262], [2.288, 4.687, 14.004], [8.614, 6.14, 9.856], [8.544, 7.898, 12.01], [2.307, 9.368, 11.951], [2.297, 10.851, 9.762], [8.597, 6.184, 14.22], [0.042, 7.618, 16.573], [2.193, 9.284, 16.154], [2.205, 10.945, 14.12], [4.339, 12.239, 9.74], [4.303, 1.489, 11.974], [6.432, 3.023, 11.965], [6.364, 4.503, 9.786], [4.264, 0.132, 14.267], [4.396, 1.443, 16.389], [6.312, 2.969, 16.19], [6.344, 4.565, 14.083], [4.35, 6.216, 9.898], [4.408, 7.717, 11.907], [6.316, 9.301, 11.875], [6.329, 10.753, 9.866], [4.366, 6.28, 13.94], [4.287, 7.495, 16.271], [6.453, 9.173, 16.304], [6.437, 10.826, 14.059], [8.566, 0.117, 18.449], [-0.009, 1.34, 20.969], [2.194, 3.02, 20.954], [2.172, 4.6, 18.631], [8.614, 12.111, 23.129], [8.647, 1.571, 25.161], [2.207, 3.028, 25.259], [2.172, 4.659, 23.196], [8.613, 6.055, 18.62], [8.533, 7.458, 20.866], [2.181, 9.083, 20.82], [2.263, 10.748, 18.547], [8.62, 6.114, 23.133], [8.642, 7.63, 25.286], [2.179, 9.097, 25.254], [2.164, 10.662, 23.154], [4.364, 12.301, 18.444], [4.331, 1.263, 20.824], [6.452, 3.062, 20.843], [6.455, 4.504, 18.419], [4.347, 12.131, 23.089], [4.342, 1.467, 25.251], [6.467, 3.016, 25.244], [6.472, 4.613, 23.164], [4.337, 6.094, 18.482], [4.431, 7.423, 20.797], [6.46, 9.075, 20.897], [6.358, 10.604, 18.736], [4.341, 6.115, 23.086], [4.327, 7.596, 25.263], [6.47, 9.103, 25.285], [6.476, 10.573, 23.096], [8.606, -0.039, 27.441], [0.005, 1.384, 29.831], [2.195, 3.109, 29.72], [2.167, 4.61, 27.372], [8.61, 12.112, 31.963], [8.628, 1.531, 34.042], [2.215, 3.012, 34.132], [2.164, 4.64, 32.051], [8.626, 6.085, 27.423], [8.546, 7.457, 29.677], [2.178, 9.094, 29.75], [2.259, 10.595, 27.385], [8.619, 6.118, 31.947], [8.636, 7.787, 34.004], [2.213, 9.238, 34.278], [2.169, 10.674, 32.058], [4.347, 12.153, 27.419], [4.317, 1.291, 29.672], [6.447, 3.099, 29.736], [6.481, 4.574, 27.36], [4.347, 12.114, 31.892], [4.337, 1.412, 34.073], [6.431, 3.019, 34.196], [6.475, 4.602, 32.092], [4.341, 6.091, 27.441], [4.422, 7.422, 29.744], [6.469, 9.06, 29.728], [6.379, 10.501, 27.504], [4.338, 6.103, 32.034], [4.328, 7.646, 34.203], [6.428, 9.261, 34.235], [6.47, 10.573, 31.916]]}, "run_times": ["r²SCAN+rVV10 relaxation of a strained layer in VASP, 2 runs (32 atoms): 1,939 to 1,957 s each on 16 vCPUs (AMD EPYC).", "r²SCAN and HSE06 levels of a strained layer in VASP, 2 runs (32 atoms): 2,155 to 3,310 s each on 16 vCPUs (AMD EPYC, Intel Xeon).", "r²SCAN levels of a strained layer, without and with spin–orbit coupling, in VASP, 2 runs (32 atoms): 711 to 933 s each on 16 vCPUs (AMD EPYC).", "r²SCAN relaxation of the superlattice in VASP (128 atoms): 2,892 s on 60 vCPUs (Intel Xeon)."]}